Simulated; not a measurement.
{"material": "amorphous Si₈₄B₁₆ oxide", "family": "silicate glasses and oxynitrides", "design": {"base": "Si", "second": "B", "second_percent": 16, "third": null, "third_percent": 0, "fourth": null, "fourth_percent": 0, "nitrogen": 0}, "nominal_atomic_percent": {"B": 5.48, "O": 65.75, "Si": 28.77}, "method": "One cell of this glass, which learned potentials quenched from the melt and DFT then relaxed. One cell's values scatter about the glass's. Springs kept the hot anions from pairing. So fast a quench leaves more disorder than a real glass has, and the composition may really crystallise or unmix. VASP then calculated the cells in r²SCAN+rVV10 at one k-point, without spin. A learned potential proposes how the ions follow a strain or a field, and directions in which it slides are pinned. That can leave one cell's modulus a fifth too high. The moduli are Voigt's averages, an upper bound. Neighbours are counted within 1.32 times the cation's usual distance to its three nearest anions, and their means are over the cations. The mean bond length averages each kind of bond's median. The formation energy is from the elements' crystals and molecules, with no correction. The electrons' responses are plain r²SCAN's. The spectrum is of independent electrons on a finer mesh, with the empty bands raised by HSE06's shift. Tauc's line is fitted where α is 30,000 to 200,000 per cm, and no gap is given where it ends well below the cells' lowest transitions. The index is at 633 nm, from ε∞ in a finite field, with that spectrum's dispersion.", "check_against_measurements": {"summary": "Against measurements on dense films and bulk glasses of oxides and oxynitrides, this method's mean error, and its root-mean-square error in a change, were: density 1% low and 5% (45 cases); Young's modulus 18% low and 21% (29 cases); index 1% high and 3% (34 cases); dielectric constant κ 3% low and 37% (76 cases); Tauc gap 13% low and 23% (31 cases, and 1 with no value). Over amorphous materials of all sorts, they were 1% high and 2% for 50 bond lengths, and 1% high and 13% for 53 coordination numbers. No formation energy or thermal conductivity was compared.", "properties": {"density": {"bar": "met", "least_change_taken_as_resolved": "12%"}, "Young's modulus": {"bar": "missed, with an error in a change of 21% (23% among films), against a bar of 11% and 64% for predicting no change", "least_change_taken_as_resolved": "26%"}, "refractive index": {"bar": "missed, with an error in a change of 4.1% among films, against a bar of 3.5% and 19% for predicting no change", "least_change_taken_as_resolved": "7%"}, "dielectric constant κ": {"bar": "missed, with an error in a change of 37% (45% among films), against a bar of 15% and 90% for predicting no change", "least_change_taken_as_resolved": "57%"}, "Tauc gap": {"bar": "missed, with an error in a change of 23%, against a bar of 9% and 39% for predicting no change", "least_change_taken_as_resolved": "26%"}, "mean bond length": {"bar": "missed, with an error in a change of 2.7% among films, against a bar of 2% and 22% for predicting no change", "least_change_taken_as_resolved": "4%"}, "mean coordination number": {"bar": "missed, with an error in a change of 13% (15% among films), against a bar of 10% and 69% for predicting no change", "least_change_taken_as_resolved": "17%"}}}, "atoms_in_the_cell": {"B": 4, "O": 64, "Si": 29}, "density_g_per_cm3": 2.175, "youngs_modulus_gpa": 63.665, "mean_coordination": 3.848, "mean_bond_length_angstrom": 1.597, "formation_energy_ev_per_atom": -2.931, "static_dielectric_constant": 3.697, "refractive_index": 1.458, "tauc_gap_ev": 8.424, "bulk_modulus_gpa": 43.686, "shear_modulus_gpa": 25.322, "electronic_dielectric_constant": 2.104, "hse06_gap_between_levels_at_gamma_ev": 7.332, "failures": [], "structure_from_the_learned_potential": {"cubic_cell_side_angstrom": 11.289, "positions_angstrom": {"B": [[3.002, 2.81, 7.26], [9.274, 2.787, 11.192], [2.713, 7.059, 9.378], [6.316, 0.824, 7.6]], "O": [[2.52, 0.156, 8.528], [7.808, 4.973, 5.221], [5.643, 7.609, 7.739], [7.691, 5.604, 2.699], [4.298, 9.608, 8.736], [6.205, 7.231, 5.203], [3.508, 6.16, 9.18], [9.156, 0.124, 9.943], [2.118, 9.397, 4.503], [4.758, 1.097, 1.409], [8.969, 5.358, 7.629], [1.47, 6.864, 4.945], [10.59, 2.926, 10.903], [2.761, 2.482, 5.94], [7.23, 0.727, 2.006], [10.766, 5.562, 0.927], [3.333, 7.486, 3.192], [0.397, 4.523, 5.489], [1.484, 3.909, 0.703], [4.91, 0.646, 4.062], [2.8, 11.244, 2.671], [4.933, 5.467, 6.598], [7.442, 1.197, 8.251], [3.369, 2.489, 3.271], [1.867, 8.04, 9.551], [8.846, 7.383, 1.186], [5.831, 10.0, 1.05], [5.948, 8.332, 10.301], [5.957, 9.744, 4.712], [5.104, 3.332, 5.179], [7.786, 8.218, 3.412], [6.395, 0.583, 6.25], [6.231, 7.41, 1.452], [9.167, 6.101, 10.16], [2.925, 4.702, 4.609], [0.395, 1.751, 1.755], [0.948, 5.12, 3.004], [1.998, 2.652, 8.176], [4.233, 3.266, 7.654], [0.057, 2.155, 4.431], [0.324, 10.977, 3.372], [6.882, 3.711, 7.206], [6.9, 9.774, 8.217], [11.277, 0.887, 8.506], [1.497, 1.619, 10.574], [9.441, 10.355, 7.586], [9.752, 4.151, 3.743], [8.123, 8.94, 5.913], [1.634, 9.026, 1.959], [6.64, 0.658, 10.755], [11.226, 9.74, 9.327], [8.824, 2.762, 1.185], [10.943, 7.099, 8.51], [1.983, 6.519, 1.064], [4.034, 10.754, 6.331], [10.941, 7.857, 11.026], [8.382, 2.612, 10.175], [3.738, 7.75, 5.865], [9.445, 1.113, 3.105], [7.49, 3.015, 3.354], [9.473, 3.228, 6.197], [3.878, 8.263, 0.698], [5.129, 0.744, 8.285], [8.544, 7.882, 8.291]], "Si": [[1.43, 5.308, 4.523], [7.862, 1.129, 9.798], [5.469, 8.506, 0.548], [8.269, 9.251, 7.481], [11.052, 1.19, 3.146], [0.997, 5.281, 1.414], [8.152, 4.459, 3.724], [3.965, 1.043, 2.822], [5.699, 8.809, 8.79], [5.096, 7.017, 6.355], [1.488, 1.338, 8.963], [0.246, 8.192, 9.572], [8.226, 1.908, 2.418], [7.628, 7.144, 2.21], [8.293, 4.291, 6.617], [0.69, 2.535, 0.363], [3.941, 10.975, 7.95], [2.708, 7.815, 1.714], [9.394, 6.554, 8.612], [5.304, 11.072, 5.346], [3.553, 3.217, 4.705], [6.1, 0.296, 0.948], [10.563, 3.466, 4.99], [9.904, 6.705, 0.196], [10.273, 10.952, 8.844], [7.033, 8.546, 4.794], [5.355, 3.936, 6.678], [1.697, 10.167, 3.128], [2.694, 7.888, 4.649]]}}, "structure_relaxed_by_dft": {"cubic_cell_side_angstrom": 11.283, "positions_angstrom": {"B": [[2.993, 2.807, 7.256], [9.258, 2.789, 11.191], [2.772, 7.116, 9.414], [6.317, 0.822, 7.583]], "O": [[2.519, 0.164, 8.51], [7.804, 4.967, 5.228], [5.667, 7.626, 7.708], [7.683, 5.598, 2.701], [4.292, 9.599, 8.726], [6.181, 7.213, 5.171], [3.636, 6.274, 9.253], [9.147, 0.121, 9.936], [2.129, 9.402, 4.497], [4.752, 1.105, 1.396], [8.97, 5.356, 7.621], [1.453, 6.87, 4.921], [10.577, 2.923, 10.902], [2.764, 2.467, 5.932], [7.225, 0.723, 1.992], [10.757, 5.559, 0.953], [3.339, 7.483, 3.189], [0.389, 4.527, 5.498], [1.485, 3.905, 0.691], [4.903, 0.647, 4.046], [2.795, 11.244, 2.659], [4.934, 5.463, 6.621], [7.44, 1.199, 8.238], [3.367, 2.5, 3.266], [1.87, 8.047, 9.558], [8.829, 7.372, 1.173], [5.813, 9.993, 1.054], [5.952, 8.332, 10.294], [5.951, 9.734, 4.692], [5.106, 3.335, 5.185], [7.785, 8.206, 3.405], [6.395, 0.585, 6.23], [6.215, 7.403, 1.454], [9.18, 6.08, 10.153], [2.926, 4.71, 4.636], [0.391, 1.749, 1.752], [0.96, 5.081, 3.011], [1.98, 2.652, 8.165], [4.224, 3.26, 7.658], [0.067, 2.156, 4.425], [0.322, 10.971, 3.362], [6.88, 3.699, 7.215], [6.903, 9.782, 8.226], [11.266, 0.885, 8.495], [1.49, 1.61, 10.566], [9.436, 10.346, 7.575], [9.742, 4.142, 3.745], [8.096, 8.914, 5.919], [1.629, 9.017, 1.957], [6.631, 0.64, 10.737], [11.213, 9.734, 9.328], [8.809, 2.769, 1.191], [10.949, 7.091, 8.505], [1.978, 6.509, 1.07], [4.038, 10.741, 6.316], [10.938, 7.845, 11.022], [8.363, 2.609, 10.173], [3.724, 7.735, 5.869], [9.434, 1.118, 3.107], [7.47, 3.011, 3.358], [9.466, 3.212, 6.195], [3.867, 8.259, 0.688], [5.125, 0.741, 8.266], [8.548, 7.879, 8.301]], "Si": [[1.427, 5.304, 4.53], [7.852, 1.126, 9.786], [5.461, 8.499, 0.544], [8.262, 9.242, 7.481], [11.041, 1.19, 3.144], [0.997, 5.266, 1.423], [8.14, 4.453, 3.728], [3.957, 1.054, 2.809], [5.7, 8.806, 8.781], [5.092, 7.007, 6.345], [1.481, 1.337, 8.953], [0.251, 8.189, 9.57], [8.211, 1.908, 2.42], [7.617, 7.134, 2.203], [8.289, 4.277, 6.622], [0.686, 2.53, 0.36], [3.937, 10.967, 7.936], [2.705, 7.807, 1.713], [9.398, 6.545, 8.608], [5.304, 11.066, 5.326], [3.554, 3.221, 4.705], [6.09, 0.293, 0.938], [10.559, 3.46, 4.992], [9.901, 6.692, 0.201], [10.263, 10.945, 8.834], [7.021, 8.53, 4.782], [5.354, 3.932, 6.691], [1.695, 10.165, 3.122], [2.691, 7.887, 4.645]]}}, "run_times": ["melt and quench on the learned potential PET-MAD-S 1.6, 6 runs (97 to 102 atoms): 2,787 to 5,733 s each on 4 vCPUs (AMD EPYC, Intel Xeon).", "r²SCAN+rVV10 relaxation in VASP, 6 runs (97 to 102 atoms): 210 to 390 s each on 16 vCPUs (AMD EPYC, Intel Xeon).", "r²SCAN response to a field in VASP, 4 runs (97 to 102 atoms): 854 to 2,209 s each on 16 vCPUs (AMD EPYC, Intel Xeon).", "r²SCAN response to a field in VASP (again, by damped steps, as the Born charges had missed their sum rule), 3 runs (97 to 102 atoms): 1,022 to 3,538 s each on 16 vCPUs (AMD EPYC, Intel Xeon).", "r²SCAN+rVV10 force constants in VASP, 4 runs (97 to 102 atoms): 629 to 827 s each on 16 vCPUs (AMD EPYC, Intel Xeon).", "r²SCAN+rVV10 elastic constants in VASP, 6 runs (97 to 102 atoms): 660 to 965 s each on 16 vCPUs (AMD EPYC, Intel Xeon).", "HSE06 levels in VASP, 4 runs (97 to 102 atoms): 113 to 166 s each on 16 vCPUs (AMD EPYC, Intel Xeon).", "r²SCAN optical spectrum in VASP, 4 runs (97 to 102 atoms): 359 to 608 s each on 16 vCPUs (AMD EPYC, Intel Xeon)."]}